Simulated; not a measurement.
{"formula": "BaTi(AsO4)2", "space_group": "C2/m", "property": "Seebeck coefficient against doping and temperature", "of": {"carriers": "holes"}, "method": {"name": "Boltzmann equation at a constant relaxation time, on HSE06's bands with spin–orbit coupling, as our own script fitted them to its levels and r²SCAN's", "program": "The DFT code and BoltzTraP2 26.3.1", "known_error": "In our only tests with gaps over 1 eV in r²SCAN, on three oxides and TiCoSb, whose gaps reach 2.2 eV, it fell short of all 14 measured coefficients, typically by a third."}, "notes": ["BoltzTraP2 interpolated the bands from 247 k-points that symmetry leaves distinct, and misses further points near the edges by about 2 meV.", "Each mass is that of one parabolic band with as many holes and the same conductivity or Seebeck coefficient.", "The values without an axis are for grains of all orientations side by side. In so low a symmetry the axes are the conductivity's principal ones, which are found anew at each doping and temperature.", "While one sign of carrier conducts, the coefficient depends on how the relaxation time changes with energy, and not on its length. The second set of values has scattering in proportion to the density of states, which in doped crystals missed measurements by more, nearly always falling short, and sometimes had the wrong sign.", "Doping only moves the Fermi level in the static crystal's bands, which is crude at 10²¹ per cm³. Phonon drag and polarons are left out, and whether the crystal can be so doped or so heated isn't calculated.", "The remaining notes are on the crystal's structure and ground state.", "In a wide-gap oxide of Ti, V, Nb, Ta, Mo or W, the gap in r²SCAN is typically 0 to 15% below the measured edge of absorption, by our tests."], "caution": "Some of these results are doubtful; see the notes after them.", "structure": {"cell": {"a": 8.374, "b": 5.444, "c": 7.82, "beta": 94.44}, "sites": [["Ba", "2a", 0, 0, 0], ["Ti", "2c", 0, 0, 0.5], ["As", "4i", 0.3702, 0, 0.7053], ["O", "4i", 0.226, 0, 0.5433], ["O", "4i", 0.3118, 0, 0.9032], ["O", "8j", 0.0134, 0.2477, 0.3175]], "relaxed_in": "r²SCAN", "starting_structure": "a calculated one from the Materials Project"}, "values": {"net_doping_per_cm3": [1e+18, 1e+19, 1e+20, 1e+21], "seebeck_coefficient_microvolt_per_K": {"300 K": [709, 510, 313, 123], "600 K": [770, 572, 374, 177], "900 K": [807, 608, 410, 213]}, "seebeck_coefficient_with_scattering_by_density_of_states_microvolt_per_K": {"300 K": [681, 483, 288, 109], "600 K": [746, 547, 349, 152], "900 K": [776, 578, 379, 180]}, "seebeck_coefficient_by_axis_microvolt_per_K": {"best conducting": {"300 K": [710, 511, 314, 122], "600 K": [766, 567, 369, 170], "900 K": [794, 596, 398, 198]}, "second": {"300 K": [705, 506, 309, 120], "600 K": [767, 569, 370, 174], "900 K": [808, 610, 412, 216]}, "third": {"300 K": [737, 539, 342, 170], "600 K": [848, 650, 452, 257], "900 K": [889, 691, 492, 292]}}, "conductivity_over_relaxation_time_1e18_per_ohm_m_s": {"300 K": [0.012, 0.12, 1.2, 11], "600 K": [0.011, 0.1, 1.0, 9.9], "900 K": [0.0088, 0.088, 0.87, 8.2]}, "conductivity_over_relaxation_time_by_axis_1e18_per_ohm_m_s": {"best conducting": {"300 K": [0.02, 0.2, 2.0, 20], "600 K": [0.018, 0.18, 1.8, 17], "900 K": [0.014, 0.14, 1.4, 13]}, "second": {"300 K": [0.014, 0.14, 1.4, 13], "600 K": [0.012, 0.12, 1.2, 11], "900 K": [0.01, 0.099, 0.99, 9.3]}, "third": {"300 K": [0.0012, 0.012, 0.12, 1.3], "600 K": [0.0016, 0.016, 0.16, 1.8], "900 K": [0.002, 0.02, 0.2, 2.1]}}, "fermi_level_below_the_valence_band_top_eV": {"300 K": [-0.15, -0.09, -0.03, 0.05], "600 K": [-0.35, -0.23, -0.11, 0.02], "900 K": [-0.58, -0.4, -0.22, -0.02]}, "conductivity_mass_in_electron_masses": {"300 K": [2.4, 2.4, 2.4, 2.5], "600 K": [2.7, 2.7, 2.7, 2.8], "900 K": [3.2, 3.2, 3.2, 3.4]}, "seebeck_mass_in_electron_masses": {"300 K": [5.3, 5.3, 5.2, 4.7], "600 K": [4.3, 4.3, 4.2, 3.9], "900 K": [3.8, 3.8, 3.8, 3.6]}, "highest_power_factor_over_relaxation_time_1e10_W_per_m_K2_s": {"300 K": 18, "600 K": 31, "900 K": 37}, "doping_at_that_power_factor_per_cm3": {"300 K": 6e+20, "600 K": 1e+21, "900 K": 1e+21}, "seebeck_coefficient_at_that_power_factor_microvolt_per_K": {"300 K": 165, "600 K": 180, "900 K": 213}, "gap_of_these_bands_eV": 4.35}, "ground_state": {"method": "r²SCAN", "program": "dft", "energy_above_hull_meV_per_atom": 0, "magnetic_order": "none"}, "notes_on_the_results": {"notes": ["The bands are r²SCAN's, corrected by a fit to HSE06's own levels at 45 k-points. Near the edges the fit misses a point that is left out of it by about 4 meV, on average.", "The bands have a gap of 4.35 eV, against a gap of 3.04 eV in r²SCAN with spin–orbit coupling.", "Within 0.3 eV of their top, the valence bands have maxima at the zone-boundary point k = (1, 0, 0) (one valley), at the zone-boundary point k = (0, 0, 0.5) (one valley, 0.09 eV lower), at the zone-boundary point k = (1, 0, 0) (one valley, 0.19 eV lower) and at the zone-boundary point k = (1, 0, −0.5) (one valley, 0.27 eV lower). Here k is in the reciprocal axes of the conventional cell. Valleys with a barrier of under 15 meV between them count as one.", "The highest power factor is sought among the dopings of 10¹⁷ to 10²¹ per cm³ that give the coefficient the carriers' own sign, and leave the Fermi level within 0.5 eV of the gap. At 900 K it is still rising at one of those limits."]}, "run_times": {"this_property": ["r²SCAN+SOC single point with band energies, 5 runs (12 atoms, 48 k-points): from 8 s (bands at 11 k-points) to 31 s (bands at 72 k-points) on 16 vCPUs, summing to 91 s.", "Gaussian-process model of a hybrid's correction to the bands, 3 runs: 1 to 2 s each on 4 vCPUs (AMD EPYC), summing to 5 s.", "HSE06+SOC single point with band energies, 2 runs (12 atoms, 24 k-points, light settings): 52 s (bands at 19 k-points) and 2.1 min (bands at 15 k-points) on 16 vCPUs.", "BoltzTraP2, band interpolation and Boltzmann transport (12 atoms, 13 bands, 247 irreducible k-points): 8 s on 4 vCPUs (AMD EPYC).", "BoltzTraP2, band interpolation and search for valleys (12 atoms, 13 bands, 247 irreducible k-points): 4 s on 4 vCPUs (AMD EPYC).", "Together these used 73 vCPU-minutes."]}}